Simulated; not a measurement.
{"formula": "C13H17N7O", "space_group": "P-1", "property": "spin–orbit splittings at the band edges", "method": {"name": "r²SCAN with spin–orbit coupling", "program": "dft", "known_error": "In our tests on 11 semiconductors with no atom heavier than tellurium, r²SCAN's split-off energies were typically 5% under the measured ones (in Carrier and Wei, arXiv:cond-mat/0403409), while its gaps are usually too narrow, and its spin splittings have had only one test against measurement (Sakano et al., arXiv:1205.3005)."}, "notes": ["The bands, and so the gap, were made self-consistent with spin–orbit coupling, with no atom moved.", "The crystal has an inversion, which with time reversal keeps every level twofold, so no band's spins are split.", "Coordinates of k are in the reciprocal axes of the conventional cell.", "The remaining notes are on the crystal's structure and ground state.", "In a crystal of molecules, the gap in r²SCAN+rVV10 was typically 35 to 45% narrower than by G₀W₀ in our tests."], "structure": {"cell": {"a": 6.77, "b": 7.897, "c": 12.873, "alpha": 94.33, "beta": 93.34, "gamma": 102.72}, "sites": [["C", "2i", 0.0136, 0.2607, 0.2956], ["C", "2i", 0.0307, 0.8052, 0.6095], ["C", "2i", 0.0792, 0.2776, 0.4821], ["C", "2i", 0.0677, 0.138, 0.9134], ["C", "2i", 0.1271, 0.2855, 0.7554], ["C", "2i", 0.1675, 0.4103, 0.2914], ["C", "2i", 0.2173, 0.4758, 0.1909], ["C", "2i", 0.2298, 0.4281, 0.4789], ["C", "2i", 0.2302, 0.4552, 0.9211], ["C", "2i", 0.2739, 0.4951, 0.384], ["C", "2i", 0.3353, 0.6451, 0.0779], ["C", "2i", 0.3827, 1.0049, 0.375], ["C", "2i", 0.3994, 0.7428, 0.9214], ["H", "2i", -0.0298, 0.2249, 0.7274], ["H", "2i", 0.0458, 0.2252, 0.5561], ["H", "2i", 0.086, 0.9218, 0.1206], ["H", "2i", 0.0703, 0.8025, 0.7763], ["H", "2i", 0.0679, 0.1578, 0.9975], ["H", "2i", 0.1512, 0.9208, 0.6076], ["H", "2i", 0.1682, 0.0515, 0.893], ["H", "2i", 0.1717, 0.4127, 0.7263], ["H", "2i", 0.2261, 0.202, 0.7283], ["H", "2i", 0.2815, 0.0504, 0.3194], ["H", "2i", 0.3129, 0.4943, 0.5504], ["H", "2i", 0.2895, 0.9181, 0.425], ["H", "2i", 0.3922, 0.6119, 0.3812], ["H", "2i", 0.4693, 0.118, 0.4249], ["H", "2i", 0.4452, 0.8253, 0.2756], ["H", "2i", 0.4421, 0.8588, 0.7864], ["H", "2i", 0.4845, 0.002, 0.0991], ["O", "2i", 0.478, 0.0766, 0.6759], ["N", "2i", 0.1375, 0.3029, 0.8691], ["N", "2i", 0.159, 0.3755, 0.1024], ["N", "2i", 0.2371, 0.4836, 0.0288], ["N", "2i", 0.325, 0.6405, 0.1806], ["N", "2i", 0.3164, 0.5869, 0.8693], ["N", "2i", 0.4182, 0.7782, 0.0261], ["N", "2i", 0.4719, 0.8741, 0.8645]], "relaxed_in": "r²SCAN+rVV10", "starting_structure": "a measured one from the Crystallography Open Database"}, "values": {"r²SCAN_gap_without_the_coupling_eV": 3.28, "r²SCAN_gap_with_the_coupling_eV": 3.28, "valence_top_at": "near k = (−0.54, 0.33, 0.04)", "conduction_bottom_at": "zone-boundary point k = (0.5, −0.5, 0)", "valence_spin_splitting_meV": 0, "valence_spin_splitting_coefficient_α_eV_Å": 0, "conduction_spin_splitting_meV": 0, "conduction_spin_splitting_coefficient_α_eV_Å": 0}, "ground_state": {"method": "r²SCAN+rVV10", "program": "dft", "energy_above_hull_meV_per_atom": 176, "magnetic_order": "none"}, "notes_on_the_results": {"notes": ["Without the coupling, neither edge is a threefold level that lies clear of the other bands, so no split-off energy is given.", "The remaining notes are on the crystal's structure and ground state.", "Its volume ends 7% smaller than in the measured structure from which it began. The calculation leaves out thermal and zero-point expansion."]}, "run_times": {"this_property": ["r²SCAN single point, 2 runs (76 atoms): 11 s (18 k-points) and 27 s (64 k-points) on 16 vCPUs (Intel Xeon).", "r²SCAN single point with band energies, 3 runs (76 atoms, 18 k-points): from 19 s (bands at 15 k-points) to 29 s (bands at 46 k-points) on 16 vCPUs, summing to 73 s.", "r²SCAN+SOC single point with band energies (76 atoms, 18 k-points, with a search for the band edges over many further k-points): 35 s on 16 vCPUs (Intel Xeon).", "Together these used 39 vCPU-minutes."]}}